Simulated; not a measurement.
{"formula": "Zr2RhCu", "space_group": "P2_1/m", "property": "electric field gradients and quadrupole couplings", "method": {"name": "r²SCAN", "program": "dft", "known_error": "In our tests on 74 crystals, 83 quadrupole couplings of various elements lay typically 10% from the measured ones, and within 25% four times in five, though small ones can be far off."}, "notes": ["The gradients are for atoms at rest. Vzz is the tensor's principal value of largest size. A coupling is the size of eQVzz/h, for the isotope's tabulated quadrupole moment Q (Stone, IAEA, INDC(NDS)-0833, 2021). A site's number counts its element's sites in the structure's order."], "caution": "Some of these results are doubtful; see the notes after them.", "structure": {"cell": {"a": 5.281, "b": 4.224, "c": 6.646, "beta": 105.15}, "sites": [["Zr", "2e", 0.2122, 0.25, 0.4341], ["Zr", "2e", 0.2257, 0.25, 0.9423], ["Rh", "2e", 0.6756, 0.25, 0.7843], ["Cu", "2e", 0.6646, 0.25, 0.2923]], "relaxed_in": "r²SCAN", "starting_structure": "a calculated one from the Alexandria database"}, "values": {"sites": {"Zr1": {"Vzz_1e21_V_per_m2": 3.09, "asymmetry": 0.6, "isotope": "91Zr", "quadrupole_coupling_size_MHz": 13.2, "highest_NQR_line_MHz": 3.72}, "Zr2": {"Vzz_1e21_V_per_m2": -2.74, "asymmetry": 0.35, "isotope": "91Zr", "quadrupole_coupling_size_MHz": 11.7, "highest_NQR_line_MHz": 3.42}, "Rh": {"Vzz_1e21_V_per_m2": 9.54, "asymmetry": 0.57}, "Cu": {"Vzz_1e21_V_per_m2": 3.55, "asymmetry": 0.53, "Vzz_axis": "at 85° to its shortest bond (to Rh)", "isotope": "63Cu", "quadrupole_coupling_size_MHz": 18.9, "highest_NQR_line_MHz": 9.88}}}, "ground_state": {"method": "r²SCAN", "program": "dft", "energy_above_hull_meV_per_atom": 0, "magnetic_order": "none"}, "notes_on_the_results": {"notes": ["By Löwdin's projections, Cu's d orbitals hold 9.63 electrons, and dxy + dx²−y² − (dxz + dyz)/2 − dz² is −0.04, with z along the axis of Vzz. These counts move charge from anions to cations, so they compare only between sites with like neighbours, and to about 0.03 electron. A positive imbalance makes Vzz more positive, but uneven p orbitals, which aren't counted, often outweigh it.", "At Zr1, Zr2 and Rh, a coarser mesh of k-points may change the gradient by up to a quarter, or by 0.04 × 10²¹ V/m² where it is small."]}, "run_times": {"this_property": ["r²SCAN single point with electric field gradients, 2 runs (8 atoms): 27 s (1,260 k-points) and 39 s (2,704 k-points) on 16 vCPUs (AMD EPYC).", "r²SCAN single point (8 atoms, 616 k-points): 15 s on 16 vCPUs (AMD EPYC).", "Together these used 22 vCPU-minutes."]}}